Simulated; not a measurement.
{"material": "amorphous B₀.₈Al₀.₂O₁.₅ on Si", "family": "amorphous insulators on silicon, germanium and other cubic channels", "design": {"channel": "Si", "host": "B", "guest": "Al", "share": 0.2, "nitrogen": 0}, "what": "one periodic stack of amorphous B₀.₈Al₀.₂O₁.₅ and Si(001), with two interfaces", "formula": "Al12B48O106Si88", "method": "A stack is periodic, with two abrupt interfaces on Si(001), and has no native oxide, interlayer, hydrogen or fixed charge. The insulator has just enough extra anions to take the electrons of the faces' cut bonds. The insulator was melted and quenched between the faces by the learned potential PET-MAD, with every mass set to 25 u, under restraints that keep the channel whole, its back bonds free of anions, the anions apart and the film unpolarised. Then r²SCAN relaxed it for up to about eight steps at one k-point, with the channel's inner planes held, and lined up the two sides by the potentials at their atoms. The insulator's edges are medians over 6 cells of the glass alone, which PET-MAD quenched and r²SCAN relaxed. They are from PBE0 with 1/ε∞ of exact exchange, in one snapshot of PET-MAD's zero-point and 300 K vibrations. The channel's edges are HSE06's at r²SCAN's lattice, with the valence edge raised as spin–orbit coupling raises r²SCAN's. The code is our DFT code, but for the channel's lattice and spin–orbit shift and the glass's ε∞, which are VASP's.", "check_against_measurements": {"summary": "This method failed its check, against internal photoemission from one group on 12 channels and photoemission from seven groups on silicon. Between channels, a change in the insulator's conduction edge over the channel's valence edge was 0.68 eV off (root mean square), where 0.5 was allowed and predicting no change gives 0.70. A change of insulator was 0.69 eV off for electrons, against 0.64, and 0.87 for holes, against 0.92. Without silica, both were about twice as far off as predicting no change. Against internal photoemission, the conduction edges of insulators other than silica lay 0.5 eV too low on silicon, on average, and 0.5 eV too high on germanium. Barriers for holes were 0.7 eV too high on average, and Al₂O₃'s and HfO₂'s on silicon 0.9 to 2.3 eV too high. Nine of the alloy channels weren't compared, SiGe among them. The channel's gap, which the barrier for electrons subtracts, is unchecked, as are the density, the permittivity and the bonds.", "properties": {}}, "caveats": ["The potential feels no long-range field, and it sets where the ions near the interface end up, and so the interface's dipole. Melting eight pairs again in r²SCAN moved their mean barriers by up to 0.7 eV, and the standard errors leave that out.", "A stack has a gap if r²SCAN gives it over 0.3 eV at its one k-point. The others are averaged in, and the mean is unsound if they are the majority.", "By our own rule, a cell is partly crystallised if its cations' strongest Bragg peak is over half a perfect crystal's. Glassy ones have 0.15 to 0.4 of it, and some lie between.", "The hybrid's gaps of these glasses can miss those of real films by about 2 eV either way. Silica's is 9.9 eV against a measured 8.9 (Afanas'ev and Stesmans, 2000)."], "this_stack": {"electron_barrier_ev": 1.574, "hole_barrier_ev": 6.626, "r2scan_gap_at_one_k_point_ev": 0.021}, "mean_of_all_stacks": {"electron_barrier_ev": 2.571, "hole_barrier_ev": 5.628, "percent_with_a_gap": 90.0}, "partly_crystallised": false, "strongest_bragg_peak_of_the_cations": 0.182, "mean_atom_of_the_channel_faces": {"bonds_to_insulator_anions": 2.062, "bonds_to_insulator_cations": 0.0, "bonds_along_the_face": 0.0, "share_with_under_four_bonds": 0.0}, "largest_force_left_ev_angstrom": 0.095, "quench_ps": 13.8, "structure_from_learned_potential": {"lattice_angstrom": [[10.88, 0.0, 0.0], [0.0, 10.88, 0.0], [0.0, 0.0, 34.177]], "sites_fractional": [["Si", 0.0146, 0.0106, 0.3932], ["Si", 0.2202, 0.217, 0.3979], ["Si", 0.9741, 0.4796, 0.3982], ["Si", 0.2771, 0.7708, 0.3932], ["Si", 0.4787, 0.9819, 0.3985], ["Si", 0.7694, 0.2689, 0.396], ["Si", 0.5247, 0.5161, 0.3983], ["Si", 0.7274, 0.7265, 0.3955], ["Si", 0.1234, 0.373, 0.3605], ["Si", 0.3721, 0.1228, 0.3585], ["Si", 0.1281, 0.8725, 0.3555], ["Si", 0.3811, 0.6208, 0.3577], ["Si", 0.6264, 0.3749, 0.3573], ["Si", 0.8743, 0.1256, 0.3564], ["Si", 0.6218, 0.8752, 0.3583], ["Si", 0.8732, 0.6222, 0.3574], ["Si", 0.0009, 0.2517, 0.318], ["Si", 0.2511, 0.0005, 0.3171], ["Si", 0.9989, 0.7478, 0.3183], ["Si", 0.2491, 0.4978, 0.3199], ["Si", 0.4981, 0.2494, 0.3193], ["Si", 0.7481, 0.9987, 0.3185], ["Si", 0.5005, 0.7497, 0.3177], ["Si", 0.7492, 0.4989, 0.3173], ["Si", 0.125, 0.125, 0.2785], ["Si", 0.375, 0.375, 0.2785], ["Si", 0.125, 0.625, 0.2785], ["Si", 0.375, 0.875, 0.2785], ["Si", 0.625, 0.125, 0.2785], ["Si", 0.875, 0.375, 0.2785], ["Si", 0.625, 0.625, 0.2785], ["Si", 0.875, 0.875, 0.2785], ["Si", 0.0, 0.0, 0.2387], ["Si", 0.25, 0.25, 0.2387], ["Si", 0.0, 0.5, 0.2387], ["Si", 0.25, 0.75, 0.2387], ["Si", 0.5, 0.0, 0.2387], ["Si", 0.75, 0.25, 0.2387], ["Si", 0.5, 0.5, 0.2387], ["Si", 0.75, 0.75, 0.2387], ["Si", 0.125, 0.375, 0.199], ["Si", 0.375, 0.125, 0.199], ["Si", 0.125, 0.875, 0.199], ["Si", 0.375, 0.625, 0.199], ["Si", 0.625, 0.375, 0.199], ["Si", 0.875, 0.125, 0.199], ["Si", 0.625, 0.875, 0.199], ["Si", 0.875, 0.625, 0.199], ["Si", 0.0, 0.25, 0.1592], ["Si", 0.25, 0.0, 0.1592], ["Si", 0.0, 0.75, 0.1592], ["Si", 0.25, 0.5, 0.1592], ["Si", 0.5, 0.25, 0.1592], ["Si", 0.75, 0.0, 0.1592], ["Si", 0.5, 0.75, 0.1592], ["Si", 0.75, 0.5, 0.1592], ["Si", 0.125, 0.125, 0.1194], ["Si", 0.375, 0.375, 0.1194], ["Si", 0.125, 0.625, 0.1194], ["Si", 0.375, 0.875, 0.1194], ["Si", 0.625, 0.125, 0.1194], ["Si", 0.875, 0.375, 0.1194], ["Si", 0.625, 0.625, 0.1194], ["Si", 0.875, 0.875, 0.1194], ["Si", 0.9935, 0.0022, 0.078], ["Si", 0.2445, 0.2555, 0.0789], ["Si", 0.9939, 0.5069, 0.0784], ["Si", 0.2488, 0.7524, 0.0789], ["Si", 0.4969, 0.0045, 0.079], ["Si", 0.7486, 0.2426, 0.078], ["Si", 0.5022, 0.4997, 0.0781], ["Si", 0.7477, 0.7518, 0.0782], ["Si", 0.1154, 0.3832, 0.0382], ["Si", 0.3703, 0.129, 0.0392], ["Si", 0.1207, 0.8759, 0.0396], ["Si", 0.3773, 0.6318, 0.0389], ["Si", 0.6217, 0.3615, 0.0387], ["Si", 0.8601, 0.116, 0.0339], ["Si", 0.619, 0.8784, 0.0408], ["Si", 0.871, 0.629, 0.0363], ["Si", 0.0075, 0.2383, 0.9986], ["Si", 0.2175, 0.0306, 0.0025], ["Si", 0.99, 0.7689, 0.9962], ["Si", 0.2664, 0.4883, 0.0016], ["Si", 0.4673, 0.2712, 0.9967], ["Si", 0.8155, 0.9959, 0.9734], ["Si", 0.4789, 0.7799, 0.9989], ["Si", 0.7418, 0.4901, 0.0007], ["B", 0.9097, 0.6654, 0.5314], ["O", 0.4469, 0.5112, 0.655], ["O", 0.3162, 0.9114, 0.5371], ["O", 0.8568, 0.8223, 0.8779], ["B", 0.8701, 0.4454, 0.9288], ["O", 0.7687, 0.9793, 0.4647], ["O", 0.6419, 0.8447, 0.8754], ["O", 0.0877, 0.9518, 0.509], ["B", 0.0095, 0.8737, 0.5179], ["O", 0.4203, 0.9278, 0.7467], ["O", 0.5744, 0.5073, 0.5807], ["O", 0.0128, 0.8712, 0.6365], ["B", 0.8303, 0.3564, 0.6225], ["Al", 0.6338, 0.3391, 0.8273], ["B", 0.2204, 0.7028, 0.4714], ["B", 0.5596, 0.9925, 0.6076], ["B", 0.1645, 0.7691, 0.7276], ["O", 0.3031, 0.1723, 0.8318], ["O", 0.1889, 0.9864, 0.874], ["O", 0.9269, 0.7931, 0.5245], ["O", 0.4532, 0.178, 0.8847], ["B", 0.8687, 0.562, 0.5991], ["O", 0.319, 0.7412, 0.4925], ["O", 0.672, 0.0456, 0.6124], ["O", 0.2782, 0.1422, 0.4946], ["O", 0.1944, 0.2268, 0.7729], ["O", 0.2406, 0.0096, 0.955], ["O", 0.1982, 0.3178, 0.5642], ["O", 0.3723, 0.3861, 0.9916], ["B", 0.7477, 0.6755, 0.652], ["O", 0.5924, 0.3176, 0.7714], ["O", 0.7288, 0.1303, 0.7452], ["B", 0.477, 0.7953, 0.5859], ["B", 0.5141, 0.2175, 0.7795], ["O", 0.3433, 0.8753, 0.9112], ["O", 0.4388, 0.7322, 0.5502], ["B", 0.2091, 0.3631, 0.7727], ["O", 0.4461, 0.7417, 0.6193], ["O", 0.4612, 0.5467, 0.8965], ["O", 0.9214, 0.586, 0.5014], ["O", 0.4901, 0.5235, 0.4999], ["O", 0.4668, 0.447, 0.4357], ["O", 0.0524, 0.7225, 0.8757], ["O", 0.0142, 0.9043, 0.8388], ["B", 0.9759, 0.8152, 0.8656], ["Al", 0.657, 0.0938, 0.4638], ["O", 0.9502, 0.9349, 0.4288], ["B", 0.3451, 0.4332, 0.6544], ["O", 0.7523, 0.7692, 0.8198], ["O", 0.7792, 0.143, 0.5607], ["B", 0.8307, 0.2958, 0.8749], ["O", 0.8403, 0.7529, 0.7571], ["O", 0.2764, 0.7693, 0.7426], ["B", 0.2719, 0.8904, 0.8781], ["O", 0.7561, 0.9536, 0.7083], ["B", 0.9481, 0.7714, 0.7397], ["B", 0.9994, 0.2062, 0.6509], ["B", 0.6589, 0.3489, 0.7367], ["O", 0.6854, 0.9589, 0.954], ["O", 0.6008, 0.3853, 0.7046], ["O", 0.3751, 0.8753, 0.407], ["Al", 0.4561, 0.5577, 0.5476], ["Al", 0.0614, 0.2646, 0.7378], ["O", 0.0175, 0.5386, 0.4401], ["O", 0.8815, 0.2702, 0.6437], ["O", 0.3763, 0.8733, 0.9812], ["O", 0.8729, 0.3733, 0.4072], ["O", 0.0697, 0.2478, 0.6863], ["O", 0.6193, 0.5555, 0.9802], ["O", 0.9825, 0.0772, 0.6526], ["B", 0.4544, 0.0371, 0.731], ["O", 0.88, 0.9895, 0.5967], ["B", 0.8205, 0.2178, 0.7482], ["O", 0.119, 0.6559, 0.4903], ["O", 0.9366, 0.1858, 0.7535], ["O", 0.1896, 0.5918, 0.807], ["B", 0.6821, 0.2007, 0.5413], ["Al", 0.2213, 0.0391, 0.5277], ["O", 0.5403, 0.7404, 0.955], ["B", 0.1128, 0.9807, 0.842], ["O", 0.5765, 0.4725, 0.842], ["O", 0.1491, 0.1052, 0.5682], ["B", 0.4516, 0.433, 0.476], ["O", 0.308, 0.1402, 0.6626], ["O", 0.512, 0.2154, 0.8205], ["O", 0.0648, 0.7222, 0.9589], ["O", 0.9816, 0.2601, 0.9513], ["O", 0.7108, 0.2125, 0.4343], ["O", 0.3888, 0.5724, 0.8312], ["O", 0.1183, 0.4085, 0.7507], ["O", 0.9109, 0.2057, 0.8872], ["O", 0.6273, 0.6223, 0.4092], ["B", 0.6352, 0.6489, 0.9553], ["O", 0.8198, 0.4299, 0.9658], ["B", 0.7828, 0.8223, 0.7868], ["Al", 0.2148, 0.2666, 0.6603], ["Al", 0.6598, 0.8309, 0.9255], ["O", 0.841, 0.6137, 0.6351], ["O", 0.3148, 0.3687, 0.6198], ["Al", 0.6029, 0.4537, 0.6603], ["O", 0.1159, 0.1377, 0.9988], ["O", 0.6299, 0.1534, 0.51], ["O", 0.8893, 0.87, 0.9818], ["O", 0.23, 0.5357, 0.9576], ["O", 0.8869, 0.4381, 0.597], ["O", 0.3176, 0.501, 0.5637], ["B", 0.0382, 0.8319, 0.6726], ["B", 0.3162, 0.2434, 0.4756], ["O", 0.7729, 0.2816, 0.8392], ["O", 0.6937, 0.3776, 0.6225], ["O", 0.4559, 0.0385, 0.624], ["O", 0.217, 0.7075, 0.432], ["B", 0.9571, 0.985, 0.6279], ["O", 0.5494, 0.8952, 0.5814], ["B", 0.4147, 0.1849, 0.8478], ["O", 0.7495, 0.7976, 0.6612], ["O", 0.1305, 0.0571, 0.8097], ["Al", 0.4814, 0.6748, 0.6626], ["O", 0.2072, 0.5696, 0.8891], ["O", 0.4855, 0.2228, 0.9513], ["B", 0.3213, 0.9183, 0.9478], ["O", 0.7833, 0.3373, 0.7398], ["O", 0.8745, 0.6384, 0.5681], ["B", 0.8344, 0.9035, 0.4431], ["O", 0.6409, 0.6144, 0.6609], ["O", 0.461, 0.14, 0.7551], ["B", 0.6346, 0.4004, 0.5826], ["B", 0.3519, 0.8009, 0.526], ["Al", 0.1941, 0.6754, 0.8507], ["O", 0.529, 0.0361, 0.4386], ["B", 0.478, 0.5314, 0.8577], ["Al", 0.3223, 0.4937, 0.9159], ["B", 0.3874, 0.8162, 0.7303], ["O", 0.2796, 0.8089, 0.8487], ["O", 0.2808, 0.3961, 0.6848], ["O", 0.2746, 0.2696, 0.4381], ["O", 0.1455, 0.7931, 0.6874], ["O", 0.3966, 0.3287, 0.4909], ["O", 0.0986, 0.2441, 0.6209], ["O", 0.456, 0.7541, 0.7041], ["B", 0.752, 0.0077, 0.7451], ["O", 0.8032, 0.3935, 0.898], ["O", 0.7937, 0.7858, 0.4338], ["B", 0.7761, 0.0594, 0.5901], ["O", 0.7309, 0.6849, 0.9341], ["O", 0.4827, 0.0462, 0.6923], ["O", 0.1162, 0.1118, 0.4078], ["B", 0.4195, 0.2487, 0.9178], ["O", 0.307, 0.4123, 0.7908], ["B", 0.8049, 0.859, 0.6903], ["B", 0.1468, 0.2175, 0.5832], ["B", 0.211, 0.1496, 0.8063], ["B", 0.2945, 0.5278, 0.809], ["B", 0.4141, 0.0787, 0.66], ["B", 0.7473, 0.8159, 0.858], ["B", 0.0201, 0.5919, 0.4756], ["Al", 0.0891, 0.6096, 0.9241], ["O", 0.9728, 0.5059, 0.9216], ["O", 0.0624, 0.7493, 0.7508], ["O", 0.3349, 0.3353, 0.9121], ["O", 0.8911, 0.0659, 0.9387], ["O", 0.6445, 0.3167, 0.5546], ["O", 0.9326, 0.8213, 0.6996], ["B", 0.2764, 0.4004, 0.5811], ["O", 0.7568, 0.9434, 0.7786], ["B", 0.929, 0.1778, 0.9262]]}, "structure_after_r2scan": {"lattice_angstrom": [[10.88, 0.0, 0.0], [0.0, 10.88, 0.0], [0.0, 0.0, 34.177]], "sites_fractional": [["Si", 0.0192, 0.0139, 0.396], ["Si", 0.2211, 0.2194, 0.3989], ["Si", 0.9762, 0.4785, 0.3981], ["Si", 0.2815, 0.7767, 0.3942], ["Si", 0.482, 0.9835, 0.4003], ["Si", 0.772, 0.2733, 0.3977], ["Si", 0.5303, 0.5233, 0.3975], ["Si", 0.7292, 0.7309, 0.3963], ["Si", 0.1243, 0.3727, 0.3606], ["Si", 0.3743, 0.1245, 0.3603], ["Si", 0.1298, 0.8762, 0.3572], ["Si", 0.3822, 0.6247, 0.3585], ["Si", 0.6298, 0.3776, 0.3581], ["Si", 0.8757, 0.1262, 0.3588], ["Si", 0.6227, 0.8773, 0.3591], ["Si", 0.8754, 0.6251, 0.3588], ["Si", 0.0007, 0.2507, 0.3184], ["Si", 0.2532, 0.0026, 0.3177], ["Si", 0.0012, 0.75, 0.3188], ["Si", 0.2504, 0.4992, 0.3199], ["Si", 0.4997, 0.251, 0.3197], ["Si", 0.7502, 0.0004, 0.3191], ["Si", 0.5019, 0.7517, 0.3178], ["Si", 0.7519, 0.5012, 0.3176], ["Si", 0.125, 0.125, 0.2785], ["Si", 0.375, 0.375, 0.2785], ["Si", 0.125, 0.625, 0.2785], ["Si", 0.375, 0.875, 0.2785], ["Si", 0.625, 0.125, 0.2785], ["Si", 0.875, 0.375, 0.2785], ["Si", 0.625, 0.625, 0.2785], ["Si", 0.875, 0.875, 0.2785], ["Si", 0.0, 0.0, 0.2387], ["Si", 0.25, 0.25, 0.2387], ["Si", 0.0, 0.5, 0.2387], ["Si", 0.25, 0.75, 0.2387], ["Si", 0.5, 0.0, 0.2387], ["Si", 0.75, 0.25, 0.2387], ["Si", 0.5, 0.5, 0.2387], ["Si", 0.75, 0.75, 0.2387], ["Si", 0.125, 0.375, 0.199], ["Si", 0.375, 0.125, 0.199], ["Si", 0.125, 0.875, 0.199], ["Si", 0.375, 0.625, 0.199], ["Si", 0.625, 0.375, 0.199], ["Si", 0.875, 0.125, 0.199], ["Si", 0.625, 0.875, 0.199], ["Si", 0.875, 0.625, 0.199], ["Si", 0.0, 0.25, 0.1592], ["Si", 0.25, 0.0, 0.1592], ["Si", 0.0, 0.75, 0.1592], ["Si", 0.25, 0.5, 0.1592], ["Si", 0.5, 0.25, 0.1592], ["Si", 0.75, 0.0, 0.1592], ["Si", 0.5, 0.75, 0.1592], ["Si", 0.75, 0.5, 0.1592], ["Si", 0.125, 0.125, 0.1194], ["Si", 0.375, 0.375, 0.1194], ["Si", 0.125, 0.625, 0.1194], ["Si", 0.375, 0.875, 0.1194], ["Si", 0.625, 0.125, 0.1194], ["Si", 0.875, 0.375, 0.1194], ["Si", 0.625, 0.625, 0.1194], ["Si", 0.875, 0.875, 0.1194], ["Si", 0.9948, 0.0013, 0.0785], ["Si", 0.2482, 0.2527, 0.0791], ["Si", 0.9967, 0.5047, 0.0795], ["Si", 0.2522, 0.7499, 0.0797], ["Si", 0.5007, 0.0008, 0.0796], ["Si", 0.7495, 0.2421, 0.0786], ["Si", 0.5029, 0.4989, 0.079], ["Si", 0.7505, 0.7501, 0.079], ["Si", 0.1199, 0.383, 0.0395], ["Si", 0.3748, 0.124, 0.0395], ["Si", 0.1241, 0.8732, 0.0414], ["Si", 0.3845, 0.6339, 0.0393], ["Si", 0.6209, 0.3604, 0.0401], ["Si", 0.863, 0.1169, 0.0348], ["Si", 0.6343, 0.8861, 0.041], ["Si", 0.8747, 0.6257, 0.0378], ["Si", 0.0146, 0.2352, 0.0016], ["Si", 0.2207, 0.0251, 0.0045], ["Si", 0.9931, 0.7669, 0.9993], ["Si", 0.275, 0.4858, 0.005], ["Si", 0.4706, 0.2671, 0.9979], ["Si", 0.8248, 0.9958, 0.9761], ["Si", 0.4935, 0.7832, 0.0015], ["Si", 0.7462, 0.486, 0.0041], ["B", 0.922, 0.6798, 0.5274], ["O", 0.45, 0.542, 0.6636], ["O", 0.333, 0.9178, 0.5368], ["O", 0.8648, 0.8661, 0.8701], ["B", 0.8791, 0.427, 0.9364], ["O", 0.7752, 0.9874, 0.468], ["O", 0.6505, 0.8373, 0.8755], ["O", 0.1045, 0.9619, 0.5067], ["B", 0.02, 0.8864, 0.5097], ["O", 0.4452, 0.9799, 0.7384], ["O", 0.5952, 0.5252, 0.58], ["O", 0.0176, 0.8877, 0.636], ["B", 0.8588, 0.3804, 0.6191], ["Al", 0.671, 0.3627, 0.8293], ["B", 0.2279, 0.7014, 0.4721], ["B", 0.5838, 0.0054, 0.602], ["B", 0.1909, 0.8101, 0.7256], ["O", 0.3346, 0.2038, 0.8276], ["O", 0.2416, 0.0015, 0.8699], ["O", 0.9383, 0.8053, 0.5168], ["O", 0.4796, 0.2129, 0.8819], ["B", 0.8906, 0.5881, 0.5969], ["O", 0.3251, 0.7401, 0.4944], ["O", 0.6921, 0.0661, 0.6053], ["O", 0.2973, 0.1489, 0.4941], ["O", 0.2227, 0.2412, 0.7679], ["O", 0.2428, 0.9989, 0.9569], ["O", 0.2464, 0.3202, 0.5681], ["O", 0.3771, 0.383, 0.994], ["B", 0.7595, 0.6918, 0.6499], ["O", 0.636, 0.3523, 0.771], ["O", 0.7548, 0.1344, 0.7534], ["B", 0.497, 0.8073, 0.5829], ["B", 0.5517, 0.2565, 0.7772], ["O", 0.3696, 0.8831, 0.9136], ["O", 0.4588, 0.7423, 0.5483], ["B", 0.2321, 0.3789, 0.7671], ["O", 0.4613, 0.7615, 0.6171], ["O", 0.4565, 0.5486, 0.8952], ["O", 0.9295, 0.5915, 0.5003], ["O", 0.5033, 0.5292, 0.4993], ["O", 0.4706, 0.4542, 0.4352], ["O", 0.0338, 0.733, 0.8582], ["O", 0.0443, 0.9461, 0.8427], ["B", 0.9843, 0.8448, 0.8581], ["Al", 0.661, 0.0995, 0.4645], ["O", 0.9566, 0.9388, 0.433], ["B", 0.361, 0.4516, 0.6627], ["O", 0.7627, 0.7594, 0.8197], ["O", 0.8065, 0.1724, 0.5575], ["B", 0.8547, 0.2904, 0.8778], ["O", 0.8751, 0.7598, 0.76], ["O", 0.304, 0.8202, 0.7393], ["B", 0.2991, 0.8919, 0.8798], ["O", 0.7822, 0.9637, 0.7128], ["B", 0.9763, 0.787, 0.7402], ["B", 0.02, 0.2233, 0.6475], ["B", 0.7041, 0.3748, 0.735], ["O", 0.6978, 0.9662, 0.9532], ["O", 0.6546, 0.4295, 0.7047], ["O", 0.378, 0.8783, 0.4113], ["Al", 0.4754, 0.5687, 0.5462], ["Al", 0.0821, 0.2737, 0.7351], ["O", 0.0292, 0.5356, 0.4399], ["O", 0.9065, 0.2912, 0.6407], ["O", 0.3915, 0.8782, 0.9838], ["O", 0.8752, 0.3761, 0.4112], ["O", 0.0911, 0.2648, 0.6839], ["O", 0.6353, 0.5577, 0.9797], ["O", 0.9986, 0.0943, 0.6515], ["B", 0.4842, 0.0906, 0.7245], ["O", 0.9007, 0.0131, 0.5938], ["B", 0.8507, 0.2157, 0.7482], ["O", 0.1315, 0.6461, 0.4916], ["O", 0.9671, 0.1789, 0.7509], ["O", 0.2142, 0.5937, 0.81], ["B", 0.7017, 0.2215, 0.5387], ["Al", 0.2389, 0.0446, 0.5254], ["O", 0.5562, 0.7446, 0.9572], ["B", 0.1538, 0.0029, 0.8413], ["O", 0.6118, 0.4879, 0.8499], ["O", 0.1719, 0.1132, 0.5669], ["B", 0.4607, 0.4408, 0.4748], ["O", 0.3239, 0.1527, 0.6525], ["O", 0.5445, 0.2474, 0.8182], ["O", 0.0692, 0.7221, 0.9614], ["O", 0.9925, 0.2563, 0.9536], ["O", 0.7116, 0.2215, 0.4367], ["O", 0.4268, 0.5682, 0.8263], ["O", 0.1308, 0.42, 0.7494], ["O", 0.9299, 0.1961, 0.8894], ["O", 0.6305, 0.6275, 0.4122], ["B", 0.6526, 0.6544, 0.9561], ["O", 0.8202, 0.4061, 0.9718], ["B", 0.8015, 0.8177, 0.7883], ["Al", 0.2361, 0.2827, 0.6585], ["Al", 0.6689, 0.8366, 0.9259], ["O", 0.8569, 0.6406, 0.6323], ["O", 0.2971, 0.4149, 0.6278], ["Al", 0.6104, 0.4627, 0.6569], ["O", 0.122, 0.134, 0.0006], ["O", 0.6407, 0.1614, 0.5118], ["O", 0.8892, 0.8654, 0.9858], ["O", 0.2385, 0.5313, 0.9598], ["O", 0.9214, 0.4664, 0.5968], ["O", 0.3421, 0.5184, 0.5682], ["B", 0.0522, 0.8533, 0.6715], ["B", 0.3268, 0.2522, 0.4745], ["O", 0.8045, 0.2913, 0.8405], ["O", 0.7262, 0.3996, 0.6183], ["O", 0.4812, 0.045, 0.6206], ["O", 0.22, 0.7144, 0.4335], ["B", 0.9719, 0.0048, 0.6257], ["O", 0.576, 0.9029, 0.5784], ["B", 0.4446, 0.2173, 0.8447], ["O", 0.7609, 0.8099, 0.665], ["O", 0.1716, 0.0733, 0.8073], ["Al", 0.4977, 0.6991, 0.6611], ["O", 0.1938, 0.5761, 0.8925], ["O", 0.4876, 0.2257, 0.9511], ["B", 0.3358, 0.9196, 0.9501], ["O", 0.823, 0.3346, 0.7372], ["O", 0.8945, 0.665, 0.5659], ["B", 0.8364, 0.9108, 0.4448], ["O", 0.6519, 0.6304, 0.656], ["O", 0.497, 0.1848, 0.7515], ["B", 0.6606, 0.4204, 0.5801], ["B", 0.3663, 0.8071, 0.5246], ["Al", 0.1825, 0.6772, 0.8522], ["O", 0.5336, 0.0371, 0.4408], ["B", 0.4989, 0.5367, 0.8583], ["Al", 0.3193, 0.4952, 0.9145], ["B", 0.414, 0.8653, 0.7241], ["O", 0.2868, 0.7957, 0.856], ["O", 0.3216, 0.3815, 0.6919], ["O", 0.2759, 0.2797, 0.4387], ["O", 0.1648, 0.8329, 0.6861], ["O", 0.4053, 0.338, 0.4907], ["O", 0.1185, 0.2544, 0.6187], ["O", 0.4825, 0.7979, 0.6998], ["B", 0.7728, 0.0112, 0.7502], ["O", 0.8213, 0.3802, 0.9033], ["O", 0.7913, 0.7962, 0.4347], ["B", 0.7993, 0.0839, 0.5847], ["O", 0.7469, 0.6936, 0.9349], ["O", 0.5092, 0.1102, 0.6864], ["O", 0.1188, 0.1153, 0.4126], ["B", 0.4285, 0.2606, 0.9172], ["O", 0.3309, 0.4291, 0.7839], ["B", 0.8232, 0.8696, 0.6923], ["B", 0.1775, 0.2236, 0.5828], ["B", 0.2463, 0.1692, 0.8019], ["B", 0.3221, 0.5367, 0.8073], ["B", 0.4372, 0.105, 0.6528], ["B", 0.756, 0.8213, 0.8564], ["B", 0.0303, 0.5891, 0.4747], ["Al", 0.1001, 0.5911, 0.9356], ["O", 0.9779, 0.4975, 0.9334], ["O", 0.0941, 0.7805, 0.7503], ["O", 0.3333, 0.3372, 0.9132], ["O", 0.9127, 0.0574, 0.9422], ["O", 0.6668, 0.3392, 0.5513], ["O", 0.952, 0.8302, 0.6999], ["B", 0.2966, 0.4209, 0.5857], ["O", 0.7714, 0.9391, 0.7821], ["B", 0.9465, 0.1691, 0.9287]]}, "definitions": "The barrier for holes is the channel's valence edge less the insulator's, and that for electrons is the insulator's conduction edge less the channel's. By our own rule, the glass's valence edge passes over one filled level for every 20 anions, which in oxides usually puts it 0.2 to 0.7 eV under the highest, and with nitrogen can put it further. Its conduction edge passes over up to as many empty levels that are spread over fewer than ten atoms.", "run_times": ["r²SCAN and HSE06 on the channel's crystal in our DFT code (8 atoms): 26 s on 16 vCPUs (Intel Xeon).", "melt, quench and vibrations of the glass with PET-MAD, 6 runs (125 atoms): 2,141 to 2,921 s each on 4 vCPUs (AMD EPYC).", "r²SCAN relaxation of the glass in our DFT code, 6 runs (125 atoms): 354 to 1,582 s each on 16 vCPUs (AMD EPYC, Intel Xeon).", "levels of the glass in our DFT code, once with HSE06 and twice with dielectric-dependent PBE0, 6 runs (125 atoms): 179 to 398 s each on 16 vCPUs (AMD EPYC, Intel Xeon).", "melt and quench of the insulator on the channel with PET-MAD, 10 runs (254 atoms): 858 to 1,445 s each on 16 vCPUs (AMD EPYC, Intel Xeon).", "r²SCAN relaxation of the stack in our DFT code, 10 runs (254 atoms): 155 to 271 s each on 16 vCPUs (AMD EPYC, Intel Xeon)."]}